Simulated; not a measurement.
{"material": "amorphous Si₇₉Zr₂₁ oxynitride with 50% N", "family": "silicate glasses and oxynitrides", "design": {"base": "Si", "second": "Zr", "second_percent": 21, "third": null, "third_percent": 0, "fourth": null, "fourth_percent": 0, "nitrogen": 50}, "nominal_atomic_percent": {"N": 30.77, "O": 30.77, "Si": 30.38, "Zr": 8.08}, "method": "One cell of this glass, which learned potentials quenched from the melt and DFT then relaxed. One cell's values scatter about the glass's. Springs kept the hot anions from pairing. So fast a quench leaves more disorder than a real glass has, and the composition may really crystallise or unmix. VASP then calculated the cells in r²SCAN+rVV10 at one k-point, without spin. A cell counts as relaxed if no force is over 0.15 eV/Å. A learned potential proposes how the ions follow a strain or a field, and directions in which it slides are pinned. That can leave one cell's modulus a fifth too high. The moduli are Voigt's averages, an upper bound. Neighbours are counted within 1.32 times the cation's usual distance to its three nearest anions, and their means are over the cations. The mean bond length averages each kind of bond's median. The formation energy is from the elements' crystals and molecules, whose runs had their own cutoff and k-meshes, with no correction. The electrons' responses are plain r²SCAN's. The spectrum is of independent electrons on a finer mesh, with the empty bands raised by HSE06's shift. Tauc's line is fitted where α is 30,000 to 200,000 per cm, and no gap is given where it ends well below the cells' lowest transitions. The index is at 633 nm, from ε∞ in a finite field, with that spectrum's dispersion.", "check_against_measurements": {"summary": "Against measurements on dense films and bulk glasses of oxides and oxynitrides, this method's mean error, and its root-mean-square error in a change, were: density 1% low and 5% (45 cases); Young's modulus 18% low and 21% (29 cases); index 1% high and 3% (34 cases); dielectric constant κ 3% low and 37% (76 cases); Tauc gap 13% low and 23% (31 cases, and 1 with no value). Over amorphous materials of all sorts, they were 1% high and 2% for 50 bond lengths, and 1% high and 13% for 53 coordination numbers. No formation energy or thermal conductivity was compared.", "properties": {"density": {"bar": "met", "least_change_taken_as_resolved": "12%"}, "Young's modulus": {"bar": "missed, with an error in a change of 21% (23% among films), against a bar of 11% and 64% for predicting no change", "least_change_taken_as_resolved": "26%"}, "refractive index": {"bar": "missed, with an error in a change of 4.1% among films, against a bar of 3.5% and 19% for predicting no change", "least_change_taken_as_resolved": "7%"}, "dielectric constant κ": {"bar": "missed, with an error in a change of 37% (45% among films), against a bar of 15% and 90% for predicting no change", "least_change_taken_as_resolved": "57%"}, "Tauc gap": {"bar": "missed, with an error in a change of 23%, against a bar of 9% and 39% for predicting no change", "least_change_taken_as_resolved": "26%"}, "mean bond length": {"bar": "missed, with an error in a change of 2.7% among films, against a bar of 2% and 22% for predicting no change", "least_change_taken_as_resolved": "4%"}, "mean coordination number": {"bar": "missed, with an error in a change of 13% (15% among films), against a bar of 10% and 69% for predicting no change", "least_change_taken_as_resolved": "17%"}}}, "atoms_in_the_cell": {"N": 30, "O": 31, "Si": 30, "Zr": 8}, "density_g_per_cm3": 3.391, "youngs_modulus_gpa": 150.749, "mean_coordination": 4.368, "mean_bond_length_angstrom": 1.818, "formation_energy_ev_per_atom": -2.112, "bulk_modulus_gpa": 124.94, "shear_modulus_gpa": 58.029, "failures": [], "structure_from_the_learned_potential": {"cubic_cell_side_angstrom": 10.685, "positions_angstrom": {"N": [[1.182, 4.682, 2.3], [2.975, 1.808, 6.09], [1.292, 7.598, 8.631], [2.186, 4.73, 8.981], [7.544, 0.361, 7.869], [2.559, 6.511, 3.78], [4.668, 0.951, 3.86], [2.9, 2.376, 2.979], [4.616, 0.987, 8.306], [0.811, 8.876, 2.862], [8.242, 1.62, 2.132], [4.253, 3.751, 7.28], [2.355, 1.929, 8.844], [5.196, 6.97, 4.826], [0.012, 5.764, 4.713], [8.07, 3.855, 0.519], [6.359, 5.798, 2.434], [9.649, 6.648, 2.438], [5.738, 10.059, 6.197], [7.525, 0.144, 4.446], [8.824, 9.417, 2.265], [8.449, 4.723, 8.691], [5.193, 9.544, 10.225], [1.165, 8.208, 5.561], [2.443, 6.106, 6.548], [1.703, 0.258, 4.734], [7.71, 7.881, 0.116], [1.815, 7.045, 0.979], [6.711, 1.359, 10.517], [6.065, 1.965, 6.108]], "O": [[6.377, 7.654, 8.627], [2.137, 9.734, 0.257], [7.233, 7.72, 6.357], [9.839, 10.295, 6.195], [8.767, 3.498, 6.133], [9.045, 6.079, 6.731], [9.213, 8.069, 4.641], [9.921, 1.802, 4.164], [3.572, 8.779, 7.726], [5.758, 2.759, 1.953], [9.004, 2.095, 9.268], [6.615, 4.742, 6.85], [5.535, 4.273, 4.652], [5.39, 6.705, 0.071], [9.168, 8.511, 7.947], [7.808, 5.762, 4.558], [4.285, 0.881, 1.026], [3.346, 9.0, 4.228], [0.09, 3.782, 9.984], [8.743, 10.346, 10.256], [0.285, 2.201, 1.894], [3.75, 5.278, 1.661], [1.62, 10.482, 7.582], [9.591, 6.233, 10.286], [6.429, 10.375, 1.916], [9.359, 4.058, 2.919], [0.307, 1.91, 6.701], [4.448, 7.684, 2.29], [10.463, 8.636, 0.371], [4.082, 6.435, 8.199], [2.298, 3.053, 0.497]], "Si": [[4.996, 6.315, 1.579], [5.599, 3.642, 6.171], [5.949, 0.698, 7.355], [10.466, 5.253, 3.088], [1.714, 9.297, 4.306], [3.258, 5.044, 7.704], [1.674, 3.041, 1.974], [8.904, 9.086, 0.554], [9.604, 2.423, 2.733], [4.456, 1.836, 2.369], [6.213, 5.707, 4.149], [1.713, 3.246, 9.669], [7.16, 2.496, 1.082], [5.67, 0.135, 0.523], [9.095, 3.638, 9.808], [3.944, 7.552, 3.829], [7.979, 0.851, 9.459], [3.054, 1.361, 4.424], [9.142, 6.464, 5.128], [3.57, 2.19, 7.661], [8.218, 4.624, 7.072], [5.934, 0.623, 4.933], [7.804, 0.044, 2.744], [2.722, 7.366, 7.777], [1.534, 0.936, 6.349], [1.523, 6.535, 5.172], [6.055, 8.103, 10.183], [9.841, 8.282, 3.06], [2.338, 5.94, 2.177], [1.256, 8.672, 1.131]], "Zr": [[8.114, 5.879, 1.26], [7.963, 9.51, 6.27], [0.333, 8.955, 7.291], [0.907, 6.127, 10.02], [5.326, 7.939, 6.71], [3.161, 10.464, 9.301], [9.223, 1.616, 5.931], [8.342, 6.902, 8.769]]}}, "structure_relaxed_by_dft": {"cubic_cell_side_angstrom": 10.681, "positions_angstrom": {"N": [[1.185, 4.675, 2.326], [2.953, 1.823, 6.094], [1.281, 7.586, 8.629], [2.201, 4.736, 8.99], [7.557, 0.374, 7.868], [2.548, 6.513, 3.784], [4.664, 0.95, 3.868], [2.893, 2.358, 2.976], [4.608, 0.985, 8.299], [0.817, 8.878, 2.865], [8.238, 1.619, 2.118], [4.262, 3.756, 7.278], [2.355, 1.94, 8.838], [5.188, 6.953, 4.824], [10.681, 5.758, 4.727], [8.053, 3.849, 0.498], [6.353, 5.792, 2.424], [9.655, 6.653, 2.455], [5.76, 10.058, 6.207], [7.532, 0.157, 4.433], [8.817, 9.41, 2.261], [8.516, 4.706, 8.665], [5.198, 9.541, 10.2], [1.164, 8.199, 5.574], [2.445, 6.099, 6.548], [1.698, 0.254, 4.746], [7.708, 7.865, 0.112], [1.806, 7.034, 0.983], [6.705, 1.358, 10.499], [6.063, 1.962, 6.11]], "O": [[6.395, 7.644, 8.608], [2.136, 9.722, 0.249], [7.217, 7.726, 6.297], [9.848, 10.302, 6.197], [8.76, 3.516, 6.08], [9.02, 6.101, 6.73], [9.22, 8.08, 4.644], [9.913, 1.818, 4.159], [3.557, 8.795, 7.716], [5.753, 2.753, 1.943], [9.026, 2.085, 9.288], [6.622, 4.738, 6.865], [5.551, 4.262, 4.652], [5.364, 6.715, 0.059], [9.149, 8.489, 7.927], [7.798, 5.772, 4.553], [4.279, 0.873, 1.021], [3.346, 8.992, 4.254], [0.101, 3.794, 10.004], [8.744, 10.333, 10.249], [0.28, 2.205, 1.881], [3.747, 5.27, 1.662], [1.606, 10.492, 7.59], [9.583, 6.216, 10.324], [6.426, 10.371, 1.905], [9.34, 4.071, 2.878], [0.283, 1.924, 6.702], [4.443, 7.678, 2.297], [10.457, 8.618, 0.377], [4.087, 6.451, 8.192], [2.307, 3.069, 0.504]], "Si": [[4.991, 6.313, 1.569], [5.609, 3.638, 6.174], [5.956, 0.7, 7.366], [10.461, 5.257, 3.098], [1.708, 9.29, 4.319], [3.268, 5.049, 7.707], [1.672, 3.041, 1.977], [8.897, 9.073, 0.553], [9.591, 2.425, 2.72], [4.452, 1.827, 2.367], [6.206, 5.702, 4.14], [1.722, 3.248, 9.673], [7.153, 2.491, 1.069], [5.669, 0.132, 0.511], [9.104, 3.631, 9.812], [3.937, 7.544, 3.837], [7.982, 0.848, 9.455], [3.049, 1.357, 4.433], [9.131, 6.473, 5.126], [3.57, 2.198, 7.657], [8.232, 4.624, 7.057], [5.942, 0.621, 4.933], [7.802, 0.044, 2.737], [2.713, 7.375, 7.763], [1.512, 0.947, 6.356], [1.516, 6.524, 5.178], [6.058, 8.096, 10.167], [9.846, 8.287, 3.058], [2.338, 5.937, 2.182], [1.258, 8.663, 1.134]], "Zr": [[8.127, 5.852, 1.294], [7.966, 9.502, 6.254], [0.321, 8.958, 7.299], [0.911, 6.113, 10.018], [5.325, 7.92, 6.706], [3.156, 10.461, 9.284], [9.195, 1.619, 5.923], [8.365, 6.882, 8.795]]}}, "run_times": ["melt and quench on the learned potential PET-MAD-S 1.6 (with VASP's single points, to correct its pressure), 6 runs (96 to 104 atoms): 5,525 to 9,764 s each on 4 vCPUs (AMD EPYC).", "r²SCAN+rVV10 relaxation in VASP, 6 runs (96 to 104 atoms): 140 to 504 s each on 16 vCPUs (AMD EPYC, Intel Xeon).", "r²SCAN response to a field in VASP, 4 runs (96 to 104 atoms): 961 to 4,154 s each on 16 vCPUs (AMD EPYC, Intel Xeon).", "r²SCAN+rVV10 force constants in VASP, 4 runs (96 to 104 atoms): 260 to 609 s each on 16 vCPUs (AMD EPYC).", "r²SCAN+rVV10 elastic constants in VASP, 6 runs (96 to 104 atoms): 498 to 1,000 s each on 16 vCPUs (AMD EPYC).", "HSE06 levels in VASP, 4 runs (96 to 104 atoms): 116 to 189 s each on 16 vCPUs (AMD EPYC, Intel Xeon).", "r²SCAN optical spectrum in VASP, 4 runs (96 to 104 atoms): 259 to 756 s each on 16 vCPUs (AMD EPYC, Intel Xeon)."]}